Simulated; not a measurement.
{"formula": "Ba2ScNbO6", "space_group": "Fm-3m", "property": "refractive index and optical absorption", "method": {"name": "r²SCAN by independent particles, moved to HSE06's gap, without excitons, local fields, phonons or spin–orbit coupling", "program": "dft", "known_error": "In our tests on 54 crystals with direct gaps over 1.2 eV, it missed the refractive index measured below the gap by 3% on average, while Abbe numbers were about a quarter too high, and absorption near the edge was often only half the measured."}, "notes": ["The onsets share the error of HSE06's gap. In our tests on 35 oxides of early transition metals to which it gave over 4 eV, HSE06's gap was always wider than the measured one, mostly an edge of absorption, by 1.0 eV on average.", "The remaining notes are on the crystal's structure and ground state.", "In a wide-gap oxide of Ti, V, Nb, Ta, Mo or W, the gap in r²SCAN is typically 0 to 15% below the measured edge of absorption, by our tests."], "structure": {"cell": {"a": 8.238}, "sites": [["Ba", "8c", 0.25, 0.25, 0.25], ["Sc", "4a", 0, 0, 0], ["Nb", "4b", 0.5, 0.5, 0.5], ["O", "24e", 0.2571, 0, 0]], "relaxed_in": "r²SCAN", "starting_structure": "a calculated one from the Materials Project"}, "values": {"refractive_index_at_long_wavelengths": 2.11, "electronic_permittivity": 4.47, "refractive_index_at_589_nm": 2.17, "abbe_number": 28, "onset_of_direct_absorption_at_1_per_μm_eV": 4.47, "onset_above_band_gap_eV": 0.24, "onset_of_direct_absorption_at_10_per_μm_eV": 4.81, "direct_absorption_at_589_nm_per_μm": 0, "efficiency_of_an_ideal_solar_cell_0.5_μm_thick_by_direct_absorption_percent": 0.0}, "ground_state": {"method": "r²SCAN", "program": "dft", "energy_above_hull_meV_per_atom": 0, "magnetic_order": "none"}, "notes_on_the_results": {"notes": ["Every transition is moved up by 1.01 eV, which makes the least direct gap 4.23 eV, as in HSE06. That is also its band gap.", "The transition across r²SCAN's least direct gap, at Γ, is forbidden or nearly so: its Kane energy 2|p|²/m is under 0.01 eV. The first transition at that point whose mean Kane energy is 1 eV or more lies 0.24 eV higher.", "Up to 11 eV, the mean ε₂, smoothed, has peaks of 6.2 at 6.1 eV, 5.1 at 7.3 eV and 6.2 at 9.3 eV."]}, "run_times": {"this_property": ["HSE06 single point (10 atoms, 4×4×4 k-mesh): 9 s on 16 vCPUs (AMD EPYC).", "r²SCAN single point with independent-particle optics, 2 runs (10 atoms, 5×5×5 k-mesh): 5 s (1 k-point for the optics, 37 empty bands) and 48 s (51 empty bands) on 4 vCPUs (AMD EPYC).", "Together these used 5.9 vCPU-minutes."]}}